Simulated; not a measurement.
{"formula": "Ta3MnFe2", "space_group": "Cmmm", "property": "electric field gradients and quadrupole couplings", "method": {"name": "r²SCAN", "program": "dft", "known_error": "In our tests on 74 crystals, none a known magnet or with a U, 83 quadrupole couplings lay typically 10% from the measured ones, but small ones can be far off, and in four salts with nearly degenerate d orbitals Fe's Mössbauer splittings were mostly 1.6 to 3 times too large."}, "notes": ["The gradients are for atoms at rest. Vzz is the tensor's principal value of largest size. A coupling is the size of eQVzz/h, for the isotope's tabulated quadrupole moment Q (Stone, IAEA, INDC(NDS)-0833, 2021). A site's number counts its element's sites in the structure's order.", "Spin–orbit coupling is left out, which can move the gradients at and beside Ta. In our tests it moved some heavy elements' by next to nothing, and Bi's in Bi₂Se₃ by over half.", "The gradients are those of the magnetic state, whose order, uneven filling of the orbitals or slight distortion can give a site a gradient or an asymmetry that the structure's symmetry forbids. Where it makes a site's atoms differ, the largest is given. An NQR line leaves out the hyperfine field of that order, which would split it.", "The remaining notes are on the crystal's structure and ground state.", "r²SCAN puts the magnetic metals Cr, Fe and Co too low in energy beside many of their compounds, so one that has been made can seem unstable, most of all where that element is among its competing phases.", "r²SCAN can give a metal moments that are too large, or that the real one lacks, and can choose the wrong order."], "caution": "Some of these results are doubtful; see the notes after them.", "structure": {"cell": {"a": 4.328, "b": 12.975, "c": 6.089}, "sites": [["Ta", "4k", 0, 0, 0.2496], ["Ta", "8n", 0, 0.333, 0.2491], ["Mn", "4i", 0, 0.167, 0], ["Fe", "2b", 0.5, 0, 0], ["Fe", "2c", 0.5, 0, 0.5], ["Fe", "4j", 0, 0.1668, 0.5]], "relaxed_in": "r²SCAN", "starting_structure": "a calculated one from the Alexandria database"}, "values": {"sites": {"Ta1": {"Vzz_1e21_V_per_m2": -1.15, "asymmetry": 0.88, "isotope": "181Ta", "quadrupole_coupling_size_MHz": 87.8, "highest_NQR_line_MHz": 17.2}, "Ta2": {"Vzz_1e21_V_per_m2": -1.07, "asymmetry": 0.97, "isotope": "181Ta", "quadrupole_coupling_size_MHz": 81.8, "highest_NQR_line_MHz": 15.7}, "Mn": {"Vzz_1e21_V_per_m2": 0.48, "asymmetry": 0.06, "Vzz_axis": "along c", "isotope": "55Mn", "quadrupole_coupling_size_MHz": 3.79, "highest_NQR_line_MHz": 1.14}, "Fe1": {"Vzz_1e21_V_per_m2": 1.7, "asymmetry": 0.09}, "Fe2": {"Vzz_1e21_V_per_m2": 0.31, "asymmetry": 0.12}, "Fe3": {"Vzz_1e21_V_per_m2": -0.32, "asymmetry": 0.46}}}, "ground_state": {"method": "r²SCAN", "program": "dft", "energy_above_hull_meV_per_atom": 44, "magnetic_order": "ferromagnetic"}, "notes_on_the_results": {"notes": ["By Löwdin's projections, Mn's d orbitals hold 5.98 electrons, and dxy + dx²−y² − (dxz + dyz)/2 − dz² is 0.00, with z along the axis of Vzz. These counts move charge from anions to cations, so they compare only between sites with like neighbours, and to about 0.03 electron. A positive imbalance makes Vzz more positive, but uneven p orbitals, which aren't counted, often outweigh it.", "At Ta1, Ta2, Fe1, Fe2 and Fe3, a coarser mesh of k-points may change the gradient by up to a quarter, or by 0.04 × 10²¹ V/m² where it is small.", "Where the asymmetry is near 1, Vzz's sign and axis say little."]}, "run_times": {"this_property": ["r²SCAN single point with electric field gradients, 2 runs (12 atoms, spin-polarised): 80 s (1,050 k-points) and 81 s (540 k-points) on 16 vCPUs.", "r²SCAN single point (12 atoms, 560 k-points, spin-polarised): 1.9 min on 16 vCPUs (Intel Xeon).", "Together these used 73 vCPU-minutes."]}}